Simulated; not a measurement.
{"formula": "ZnO", "space_group": "P6_3mc", "property": "the gap and the moments in a hybrid functional", "method": {"name": "a hybrid functional, starting from the crystal as relaxed in r²SCAN", "program": "dft", "settings": {"hybrid": "r2SCAN0"}, "run_in": "r²SCAN0", "as_run": ["The DFT code calculated the crystal as relaxed in r²SCAN, with no atom moved, in r²SCAN0, which has 25% exact exchange at every range, with the rest of exchange and correlation from r²SCAN."], "in_general": "Bands and any moments are made self-consistent in the hybrid from the ground state's magnetic order, with atoms held and without spin–orbit coupling. The less a crystal screens, the more exact exchange it needs. In our tests against 125 nonmagnetic solids' measured gaps, HSE06 was mostly nearer where PBE0 gave under 5 eV, which averaged 0.5 too wide. PBE0 was nearer above. Beyond 6.5 eV both fell short. The DFT code gives the levels and the moments, and our own scripts find the band edges among them."}, "notes": ["The DFT code calculated the crystal as relaxed in r²SCAN, with no atom moved, in r²SCAN0, which has 25% exact exchange at every range, with the rest of exchange and correlation from r²SCAN."], "structure": {"cell": {"a": 3.236, "c": 5.21}, "sites": [["Zn", "2b", "1/3", "2/3", 0], ["O", "2b", "1/3", "2/3", 0.3798]], "relaxed_in": "r²SCAN", "starting_structure": "a measured one from the Crystallography Open Database"}, "values": {"band_gap_by_r²SCAN0_in_eV": 3.53}, "notes_on_the_results": {"notes": ["Band gap (r²SCAN0): 3.53 eV, direct, at Γ. r²SCAN's own gap is 1.24 eV, and direct."]}, "run_times": {"this_calculation": ["r²SCAN0 single point with band energies (4 atoms, 405 k-points, bands at 1 k-point): 13 s on 16 vCPUs (Intel Xeon)."]}}